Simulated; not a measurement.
{"material": "amorphous SiO₂/largely crystalline HfO₂ with an oxide layer of 50% Gd and 50% Sm, at 3.6×10¹⁴ cations/cm²", "family": "thinner and thicker dipole layers between amorphous silica and largely crystalline hafnia", "design": {"dopant": "Sm", "codopant": "Gd", "share": 50, "cations": 4}, "added_cations_1e14_per_cm2": {"Gd": 1.81, "Sm": 1.81}, "method": "Learned potentials made this structure. NEP89 quenched the two films, and PET-MAD relaxed them, and then, with every mass set to 25 u, melted the middle of the stack at 5000 K, held it at 3200 K for 4.5 ps, cooled it to 1400 K in 9 ps and then to 100 K, and relaxed it. r²SCAN in VASP at 420 eV (PAW, Γ point, dipole correction) then relaxed it for up to 12 steps, towards 0.12 eV/Å. Atoms tagged 0 stayed where the potentials put them, and those tagged 2 moved as one body. A threshold shift is the vacuum step of a blank, which is the same stack with a layer of HfO₂, less this stack's. The learned potential is poor for open 4f shells, so it melted Y in place of Gd, and only the DFT relaxation tells the two apart. There Gd is trivalent, with its 4f electrons held in the core, so their levels are left out of the gap. The learned potential is poor for open 4f shells, so it melted Y in place of Sm, and only the DFT relaxation tells the two apart. There Sm is trivalent, with its 4f electrons held in the core, so their levels are left out of the gap. Our DFT code has no PAW file of Eu, Gd or Yb with 4f in the core, so VASP calculated these cells. The undoped ones are our DFT code's. The blank's layer has as many cations as this one. What HSE06 adds to the blank is taken from a blank with eight. No cell was tested for whether bonds still join the silica to the hafnia.", "check_against_measurements": "At this dose the method failed its check. With La, Al and Y, mean shifts from the blank were 0.165 V off, where predicting no shift gives 0.166, though the three came out in the measured order. From the stack with no layer, which wasn't the check's zero, they were 0.05 V off. The measured values were interpolated or scaled from other doses, and the other elements and quantities are unchecked at this one. Measured with Gd alone, in other stacks: about −0.35 V from a cap of unknown dose, though +0.11 V without the gate's silicon overlayer (Caraveo-Frescas et al., Applied Physics Letters, 2012). No measured shift was compared for Sm.", "limits": "There is no silicon channel, gate metal or fixed charge, and the layer was put at the interface by hand. The potentials have no explicit long-range electrostatics. PET-MAD's energies favour large dipoles more than r²SCAN's do, so it probably exaggerates differences between layers. The slab's free faces can set its gap. The melt's height is fixed by an assumed volume for each oxide, which the added thickness mostly repeats.", "note": "This is one small glass. Its step scatters from glass to glass by 0.6 to 1.2 V, depending on the layer, so only the mean of many is a prediction. A state's shares are of its weight inside VASP's PAW spheres, and another division would give other shares.", "caution": "Some of these results are doubtful; see the notes after them.", "zero_of_the_shifts": "The blank only adds HfO₂ to HfO₂, which should shift nothing, yet its vacuum step lies 0.21 ± 0.05 V from that of the stack with no layer, for an unknown cause. So the zero of these shifts is unsure by about that much, and those from the blank were mostly more negative than the measured ones.", "threshold_shift_of_all_cells_V": {"mean": -0.301, "standard_error": 0.076, "cells": 128, "mean_from_the_stack_with_no_layer": -0.088}, "r2SCAN": {"vacuum_step_hafnia_less_silica_eV": 0.14, "slab_gap_eV": 4.411, "highest_filled_state_shares": {"Si": 0.0, "O": 0.92, "Hf": 0.08, "Gd": 0.0, "Sm": 0.0}, "lowest_empty_state_shares": {"Si": 0.0, "O": 0.13, "Hf": 0.78, "Gd": 0.02, "Sm": 0.06}, "threshold_shift_V": -0.639, "largest_force_left_eV_per_angstrom": 0.108, "dopants": {"Gd": {"effective_coordination_number": 4.89, "oxygen_bond_angstrom": 2.243, "share_of_its_oxygens_on_Si": 0.4, "share_of_its_oxygens_on_Hf": 0.8}, "Sm": {"effective_coordination_number": 5.19, "oxygen_bond_angstrom": 2.313, "share_of_its_oxygens_on_Si": 0.3, "share_of_its_oxygens_on_Hf": 0.8}}, "Si_O_Si_bridges": 44, "oxygens_on_one_Si": 8, "O_O_bonds": 0}, "structure_from_the_learned_potentials": {"cell_angstrom": [10.5, 10.5, 29.0], "elements": "Si O O Si Si Si Si O O Si Si O Si O O O O O O Si O O Si O O O O Si O Si O Si O O O O O O Si O O O Si O Si O Si Si O Si O Si Si O O Si O O O O O O O Si O Si O O O O O O O O O O Hf O O O O O O Hf Hf O Hf Hf Hf Hf O Hf O O Hf Hf Hf O O O O O O Hf Hf O O O O O O O Hf O O Hf O O O O O Hf O Hf O O O O O O O Hf O Hf O Hf Hf O O O Hf O Hf Hf O Gd O Gd O O O O Sm Sm", "tags": "1110011111001010100011011001101010001010101110000111001010011011011101011112112112111111121112112111212211211121221112212111221212211211211122111111111111", "positions_angstrom": [[8.42, 1.163, 13.734], [4.271, 4.543, 10.805], [2.942, 8.872, 12.02], [3.596, 3.694, 6.7], [5.059, 10.08, 8.52], [8.118, 6.412, 13.316], [1.74, 5.737, 12.926], [8.802, 0.49, 12.29], [10.272, 3.54, 11.132], [1.469, 8.803, 12.736], [6.963, 6.134, 8.287], [6.933, 4.547, 8.578], [9.416, 9.903, 11.206], [4.485, 0.013, 5.31], [7.042, 6.724, 12.164], [4.47, 0.942, 7.824], [3.697, 3.005, 12.89], [0.477, 1.61, 7.967], [4.698, 9.013, 7.372], [1.615, 8.083, 7.159], [0.904, 4.782, 13.897], [10.228, 5.758, 9.456], [4.222, 6.594, 6.653], [7.728, 3.576, 10.935], [8.779, 2.863, 13.366], [10.227, 4.294, 7.309], [6.672, 10.283, 8.686], [4.281, 9.583, 11.423], [5.796, 4.532, 13.025], [5.058, 1.201, 6.306], [9.12, 5.27, 12.606], [3.952, 9.093, 5.908], [9.878, 0.044, 9.788], [4.401, 7.62, 5.372], [2.312, 8.982, 5.95], [0.42, 6.954, 7.086], [3.391, 5.634, 13.168], [8.428, 6.353, 7.585], [4.248, 3.276, 9.761], [5.656, 6.439, 7.395], [0.251, 9.206, 11.782], [4.059, 3.789, 8.248], [3.205, 1.724, 11.978], [3.233, 2.184, 10.412], [7.132, 3.216, 9.468], [4.502, 2.638, 5.856], [7.608, 0.792, 7.788], [0.862, 3.185, 7.784], [8.03, 2.126, 8.659], [6.932, 7.869, 11.028], [1.805, 1.277, 12.568], [0.611, 4.664, 10.297], [9.959, 5.845, 7.825], [2.048, 3.235, 6.684], [8.241, 8.811, 10.962], [10.395, 0.1, 8.221], [6.791, 7.106, 9.599], [1.39, 3.783, 9.211], [3.802, 5.15, 6.052], [4.18, 9.779, 9.821], [4.348, 0.531, 12.16], [8.996, 0.065, 7.358], [1.305, 7.256, 13.186], [4.346, 4.454, 12.437], [0.916, 9.347, 7.96], [8.927, 3.778, 11.952], [5.705, 2.555, 9.795], [5.63, 8.704, 11.567], [6.688, 1.162, 6.471], [1.565, 5.406, 11.346], [2.917, 7.122, 7.568], [8.704, 7.772, 13.89], [4.159, 0.234, 19.695], [4.711, 7.366, 17.431], [6.264, 4.567, 18.191], [6.86, 0.279, 23.69], [7.943, 3.498, 18.183], [6.858, 1.236, 14.202], [8.79, 6.055, 22.05], [1.326, 3.838, 19.264], [4.903, 10.383, 17.431], [10.054, 4.015, 21.309], [7.568, 10.324, 17.129], [6.29, 10.314, 18.859], [9.685, 4.404, 14.921], [0.903, 0.329, 16.694], [2.825, 7.03, 18.248], [5.96, 6.548, 18.744], [0.353, 2.365, 20.326], [5.388, 5.855, 22.56], [9.244, 7.573, 19.882], [5.643, 2.323, 20.721], [2.448, 7.34, 15.952], [3.7, 9.447, 22.518], [5.267, 0.375, 15.534], [10.476, 5.924, 20.687], [7.726, 7.633, 21.344], [4.25, 2.854, 19.3], [2.293, 9.065, 17.832], [7.526, 7.045, 17.389], [6.772, 4.857, 23.534], [5.703, 8.885, 15.063], [0.492, 7.556, 21.814], [5.62, 9.898, 22.5], [9.507, 0.581, 17.348], [6.606, 8.448, 19.596], [7.534, 2.722, 21.601], [6.326, 6.156, 20.756], [6.87, 1.902, 18.97], [3.349, 7.789, 20.04], [2.112, 2.518, 21.435], [9.895, 8.35, 16.612], [2.864, 0.59, 21.263], [6.186, 7.926, 22.67], [10.251, 5.376, 16.547], [1.238, 8.857, 16.07], [4.037, 5.454, 19.059], [6.505, 0.311, 20.883], [4.746, 4.142, 21.537], [2.649, 2.465, 17.14], [3.634, 6.587, 23.062], [3.065, 4.165, 20.463], [0.307, 2.924, 15.682], [9.469, 6.748, 17.916], [8.669, 9.313, 21.962], [10.013, 0.847, 21.405], [9.694, 10.052, 18.949], [9.025, 2.442, 23.64], [1.326, 9.576, 14.167], [1.961, 5.681, 21.028], [4.58, 1.333, 22.087], [2.928, 0.496, 17.944], [1.653, 0.927, 19.492], [8.302, 0.971, 22.521], [9.746, 2.318, 18.417], [10.284, 9.344, 20.75], [8.426, 4.098, 22.735], [5.018, 4.974, 15.814], [8.978, 5.049, 18.988], [0.842, 6.635, 18.772], [2.584, 7.714, 21.818], [1.579, 9.645, 21.566], [4.349, 3.854, 17.396], [1.157, 3.871, 17.292], [8.218, 3.396, 16.237], [4.421, 6.95, 15.259], [3.322, 0.369, 15.48], [6.418, 3.611, 14.84], [9.344, 0.63, 14.944], [5.292, 2.347, 16.266], [7.813, 5.493, 14.65], [2.653, 5.063, 17.061], [1.482, 1.326, 14.697], [7.783, 8.527, 15.708]]}, "structure_after_r2SCAN": {"cell_angstrom": [10.5, 10.5, 29.0], "elements": "Si O O Si Si Si Si O O Si Si O Si O O O O O O Si O O Si O O O O Si O Si O Si O O O O O O Si O O O Si O Si O Si Si O Si O Si Si O O Si O O O O O O O Si O Si O O O O O O O O O O Hf O O O O O O Hf Hf O Hf Hf Hf Hf O Hf O O Hf Hf Hf O O O O O O Hf Hf O O O O O O O Hf O O Hf O O O O O Hf O Hf O O O O O O O Hf O Hf O Hf Hf O O O Hf O Hf Hf O Gd O Gd O O O O Sm Sm", "tags": "1110011111001010100011011001101010001010101110000111001010011011011101011112112112111111121112112111212211211121221112212111221212211211211122111111111111", "positions_angstrom": [[8.722, 1.103, 13.707], [4.311, 4.472, 10.801], [3.108, 8.756, 12.013], [3.596, 3.694, 6.7], [5.059, 10.08, 8.52], [8.399, 6.396, 13.23], [1.884, 5.69, 12.87], [9.032, 0.388, 12.286], [10.391, 3.475, 11.099], [1.624, 8.727, 12.709], [6.963, 6.134, 8.287], [6.933, 4.547, 8.578], [9.582, 9.8, 11.191], [4.485, 0.013, 5.31], [7.144, 6.758, 12.264], [4.47, 0.942, 7.824], [3.694, 2.901, 12.843], [0.477, 1.61, 7.967], [4.698, 9.013, 7.372], [1.615, 8.083, 7.159], [1.057, 4.658, 13.765], [10.228, 5.752, 9.456], [4.222, 6.594, 6.653], [7.818, 3.514, 10.92], [8.959, 2.821, 13.327], [10.227, 4.294, 7.309], [6.672, 10.283, 8.686], [4.388, 9.531, 11.403], [5.895, 4.38, 12.977], [5.058, 1.201, 6.306], [9.246, 5.261, 12.391], [3.952, 9.093, 5.908], [9.938, 0.018, 9.787], [4.401, 7.62, 5.372], [2.312, 8.982, 5.95], [0.42, 6.954, 7.086], [3.52, 5.538, 13.128], [8.428, 6.353, 7.585], [4.282, 3.24, 9.732], [5.656, 6.439, 7.395], [0.434, 9.074, 11.691], [4.059, 3.789, 8.248], [3.243, 1.637, 11.863], [3.272, 2.12, 10.316], [7.159, 3.218, 9.473], [4.502, 2.638, 5.856], [7.608, 0.792, 7.788], [0.862, 3.185, 7.784], [8.03, 2.126, 8.659], [7.05, 7.835, 11.049], [1.848, 1.143, 12.401], [0.646, 4.679, 10.294], [9.959, 5.845, 7.825], [2.048, 3.235, 6.684], [8.39, 8.728, 10.925], [10.395, 0.1, 8.221], [6.83, 7.048, 9.64], [1.39, 3.783, 9.211], [3.802, 5.15, 6.052], [4.203, 9.727, 9.812], [4.432, 0.499, 12.104], [8.996, 0.065, 7.358], [1.478, 7.195, 13.224], [4.428, 4.333, 12.424], [0.916, 9.347, 7.96], [9.046, 3.726, 11.908], [5.741, 2.534, 9.785], [5.777, 8.73, 11.531], [6.688, 1.162, 6.471], [1.64, 5.447, 11.282], [2.917, 7.122, 7.568], [9.099, 7.732, 13.717], [4.688, 0.178, 19.583], [5.187, 7.294, 17.311], [6.727, 4.513, 18.148], [7.404, 0.242, 23.569], [8.413, 3.493, 18.167], [7.162, 1.104, 14.164], [9.333, 6.018, 21.929], [1.873, 3.79, 19.179], [5.381, 10.335, 17.322], [10.598, 3.978, 21.188], [8.069, 10.273, 17.127], [6.759, 10.269, 18.776], [9.976, 4.357, 14.97], [1.316, 0.298, 16.642], [3.312, 6.992, 18.133], [6.427, 6.498, 18.65], [0.892, 2.331, 20.236], [5.931, 5.818, 22.438], [9.79, 7.555, 19.784], [6.173, 2.302, 20.615], [2.897, 7.324, 15.884], [4.244, 9.41, 22.397], [5.593, 0.27, 15.429], [11.021, 5.881, 20.588], [8.27, 7.596, 21.223], [4.741, 2.793, 19.203], [2.779, 9.033, 17.771], [8.027, 6.95, 17.348], [7.316, 4.82, 23.412], [6.084, 8.842, 14.952], [1.036, 7.519, 21.693], [6.164, 9.861, 22.378], [9.96, 0.598, 17.3], [7.11, 8.404, 19.483], [8.077, 2.685, 21.479], [6.863, 6.118, 20.638], [7.354, 1.872, 18.867], [3.904, 7.723, 19.922], [2.655, 2.481, 21.314], [10.417, 8.27, 16.524], [3.408, 0.553, 21.141], [6.729, 7.889, 22.549], [10.677, 5.365, 16.471], [1.729, 8.869, 15.996], [4.498, 5.391, 18.935], [7.049, 0.274, 20.761], [5.289, 4.105, 21.415], [3.043, 2.435, 17.029], [4.177, 6.55, 22.941], [3.591, 4.123, 20.376], [0.633, 2.909, 15.713], [9.973, 6.753, 17.857], [9.212, 9.276, 21.84], [10.556, 0.81, 21.284], [10.237, 10.034, 18.858], [9.568, 2.405, 23.518], [1.561, 9.556, 14.099], [2.504, 5.644, 20.906], [5.124, 1.296, 21.965], [3.402, 0.446, 17.856], [2.184, 0.899, 19.4], [8.846, 0.934, 22.399], [10.228, 2.318, 18.381], [10.83, 9.317, 20.651], [8.97, 4.061, 22.614], [5.476, 4.906, 15.789], [9.508, 5.024, 18.91], [1.356, 6.534, 18.665], [3.127, 7.677, 21.696], [2.122, 9.608, 21.445], [4.76, 3.793, 17.318], [1.584, 3.883, 17.244], [8.58, 3.363, 16.22], [4.846, 6.864, 15.124], [3.644, 0.169, 15.455], [6.771, 3.501, 14.748], [9.688, 0.644, 14.909], [5.591, 2.257, 16.132], [8.148, 5.488, 14.582], [3.104, 5.022, 16.943], [1.872, 1.386, 14.631], [8.223, 8.478, 15.632]]}, "notes_on_the_results": {"known_limit": "Where our DFT code holds a lanthanide's 4f shell in the core, it uses pslibrary's PAW files with an added f projector. That projector was set by agreement with VASP, so a repeat in VASP isn't wholly independent. "}, "run_times": ["melt and quench of 2 cells with the learned potential PET-MAD, 64 runs (154 atoms): 2,703 to 4,880 s each on 4 vCPUs (AMD EPYC).", "r²SCAN relaxation in VASP, 128 runs (154 atoms): 825 to 3,685 s each on 16 vCPUs (AMD EPYC, Intel Xeon).", "HSE06 single point in VASP, 4 runs (154 atoms): 1,452 to 1,565 s each on 16 vCPUs (AMD EPYC)."]}